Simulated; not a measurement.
{"formula": "Sc3Si5", "space_group": "Fdd2", "property": "surface energy and work function", "of": {"face": "(1 0 1)", "terminations": ["half a plane of Si, with 2 Si at 0.51 Å beneath it as cut", "half a plane of Si, with 2 Si at 1.29 Å beneath it as cut"]}, "method": {"name": "r²SCAN on a slab", "program": "dft", "known_error": "In our r²SCAN tests, work functions were 0.2 eV too low on average and up to 0.7 (37 faces of 16 crystals), and five elements' mean surface energies within 21% of measurement; compounds' are untested."}, "notes": ["The surface stress is rough: in our test on one face of a metal, it went from 0.8 to 1.9 N/m with the mesh and the thickness.", "The cut leaves half of one plane on each side, and a face that ends in a whole plane can have very different values.", "The slab's two sides differ, so its energy and stress are their means, and any pair of numbers is in the order of the terminations.", "The slab is bare and stoichiometric. A learned potential (PET-OMat) chose its cut and starting positions, from which r²SCAN relaxed it, with its middle held. A reconstruction may have been missed, and no other thickness was tried."], "caution": "Some of these results are doubtful; see the notes after them.", "values": {"mean_surface_energy_J_per_m2": 1.09, "work_function_eV": [4.06, 4.21], "mean_tensile_surface_stress_averaged_over_directions_N_per_m": 0.9, "outer_atoms_move_out_from_slab_middle_A": [{"Si": -0.09}, {"Si": -0.95}]}, "structure": {"cell": {"a": 5.33, "b": 15.997, "c": 12.754}, "sites": [["Sc", "8a", 0, 0, 0], ["Sc", "16b", 0.0137, 0.1691, 0.5058], ["Si", "8a", 0, 0, 0.448], ["Si", "16b", 0.0001, 0.1644, 0.0871], ["Si", "16b", 0.055, 0.183, 0.9036]], "relaxed_in": "r²SCAN", "starting_structure": "a calculated one from the Alexandria database", "slab": {"atoms": 80, "thickness_A": 12.3, "surface_cell": {"a": 6.91, "b": 16.0, "gamma": 90.0}}}, "ground_state": {"method": "r²SCAN", "program": "dft", "energy_above_hull_meV_per_atom": 31, "magnetic_order": "none"}, "notes_on_the_results": {"notes": ["Relaxing forms new Si–Si bonds of 2.27 Å in place of severed ones.", "It moves Si atoms by up to 1.5 Å, so the values are of a face that has rearranged, and may no longer end as it was cut.", "The cut breaks 28.9 Sc–Si (2.73 to 3.19 Å), 5.4 Si–Si (2.38 to 2.41 Å) and 3.6 Sc–Sc (3.61 to 3.65 Å) bonds per nm², for the two new faces together.", "Another cut of this face gives 1.15 J/m², as the mean of its two sides."]}, "run_times": {"this_property": ["The learned potential PET-OMat, first guess at the structure, which DFT may not use (16 atoms): 12 s on 4 vCPUs (AMD EPYC).", "The learned potential PET-OMat, screening and relaxations of candidate slabs, 3 runs (at most 112 atoms): from 52 s (1 face) to 3.6 min (16 faces) on 16 vCPUs (Intel Xeon), summing to 5.6 min.", "r²SCAN relaxation in a fixed cell, 6 runs (cell with vacuum): from 58 s (32 atoms, 42 k-points, 5 steps) to 5.6 min (80 atoms, 18 k-points, 12 steps) on 16 vCPUs (AMD EPYC), summing to 16 min.", "r²SCAN single point, 10 runs: from 39 s (16 atoms, 864 k-points) to 2.9 min (80 atoms, 32 k-points, cell with vacuum) on 16 vCPUs (AMD EPYC), summing to 15 min.", "Together these used 9.7 vCPU-hours.", "These runs were for 6 cuts of its faces together."]}}